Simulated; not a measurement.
{"formula": "Sc2O3", "space_group": "Ia-3", "property": "a dopant's or impurity's charge states, levels and formation energy", "of": {"defect": "Hf on Sc's site", "site": ["Sc", "24d", 0.2859, 0, 0.25]}, "series": ["Guests on Sc's site in Sc2O3 (Ia-3)", "Hf on Sc's site in different crystals"], "results": {"r²SCAN": {"method": {"name": "r²SCAN supercell at one k-point, searched from several starting structures in PBEsol, corrected for its size, and set against HSE06's band edges, with the energies of the states that are stable or nearly so from a larger supercell of 160 atoms", "program": "VASP 6.6.1 for the supercells and the alignment of the band edges, and our DFT code for the host's permittivities, gap in HSE06 and competing phases, with our own scripts for the search, the relaxations and the size correction", "known_error": "As it's run here, against 33 measured levels of 4d and 5d metals on a site (21 in Si or Ge), this method was 0.18 eV off on average, or 14% of the gap (35% at worst), and mostly too high, where guessing mid-gap is 26% off. Any that it didn't find in the gap (5) count as at its edge. That passed our mark. As it's run here, 16 levels of single donors were 0.12 eV from measured ones on average, or 39% of their mean depth. It gave no value for 4 more, which may be the harder ones. The tests of the method as it's run here weren't blind: the calculation, and our rules for which values count, were refined after results on those cases had been seen, though nothing was fitted to them. With earlier builds and no larger supercell, a blind test missed our pass mark on 20 donors, whose depths were 0.15 eV from measured ones on average (75% of the mean depth). Formation energies were checked only for 8 interstitial 3d metals in Si, and were 0.43 eV (16%) from measured ones on average, and mostly too low.", "formation_energies": "They are VASP's, all raised by 0.30 eV, which is our DFT code's difference from it on single points at a charge of +1, each with its own elements. That is because VASP's PAW files here are lighter. The codes' difference can change with the guest's valence and bonds, so at another charge most of that shift may not apply."}, "values": {"host_band_gap_in_HSE06_eV": 5.69, "stable_charges": null, "transition_levels": [{"charges": "+1/0", "above_valence_band_eV": null, "below_conduction_band_eV": null}], "formation_energy_with_fermi_level_at_valence_band_top_eV": {"+1": -4.51, "0": null}, "formation_energy_with_fermi_level_in_mid_gap_eV": -1.66, "growth_for_these_energies": {"favours_the_defect": "most", "chemical_potentials_from_elements_at_0_K_eV": {"Hf": -0.06, "Sc": -1.15}, "in_equilibrium_with": ["solid Hf₆O (structure by analogy)", "solid HfO₂ from the Materials Project"]}}, "bader_charges": {"method": "Bader's partition of r²SCAN's density in our DFT code, on VASP's structures and spins, in units of e. They are usually much smaller than formal charges.", "by_the_cell's_charge": {"+1": {"guest": 2.68, "atom_that_it_replaces": 2.09, "nearest_neighbours": [{"element": "O", "count": 6, "mean_charge": -1.4, "in_the_perfect_crystal": -1.4}]}, "−1": {"guest": 2.06, "atom_that_it_replaces": 2.09, "nearest_neighbours": [{"element": "O", "count": 6, "mean_charge": -1.41, "in_the_perfect_crystal": -1.4}]}}}, "second_code": {"method": "Our DFT code repeated the stable states in r²SCAN as single points on VASP's structures and spins, with its own PAW files and its own energies of the elements. It then searched each for a lower electronic state, with the spin free and the atoms held. The structures, the band edges, any change in a larger supercell and any hydrogen-like estimate are taken from the first calculation, so those aren't checked.", "formation_energy_from_the_elements_in_mid_gap": {"dft_eV": -0.58, "difference_as_percent": 34.3}, "search_by_charge": {"+1": "It found no state more than 0.05 eV lower.", "−1": "It found no state more than 0.05 eV lower."}}}, "HSE06": {"method": {"name": "HSE06 supercell at one k-point, with the atoms relaxed from where r²SCAN left them after a search in PBEsol, and corrected for its size, with r²SCAN's changes of energy in a larger supercell of 160 atoms", "program": "Our DFT code, after the semilocal runs in VASP 6.6.1, with our own scripts for the search, the relaxations and the size correction", "known_error": "As it's run here, against 33 measured levels of 4d and 5d metals on a site (21 in Si or Ge), this method was 0.12 eV off on average, or 10% of the gap (32% at worst), and mostly too high, where guessing mid-gap is 26% off. Any that it didn't find in the gap (6) count as at its edge. That passed our mark. As it's run here, 19 levels of single donors were 0.10 eV from measured ones on average, or 32% of their mean depth. It gave no value for 1 more, which may be the harder ones. The tests of the method as it's run here weren't blind: the calculation, and our rules for which values count, were refined after results on those cases had been seen, though nothing was fitted to them. With an earlier build of VASP, no larger supercell and the atoms held, a blind test missed our pass mark on 20 donors, whose depths were 0.13 eV from measured ones on average (59% of the mean depth)."}, "values": {"host_band_gap_eV": 5.71, "stable_charges": null, "transition_levels": [{"charges": "+1/-1", "above_valence_band_eV": null, "below_conduction_band_eV": null}]}}, "DD-RSH-CAM": {"method": {"name": "DD-RSH-CAM supercell at one k-point, with the atoms relaxed from where r²SCAN left them after a search in PBEsol, and corrected for its size, with r²SCAN's changes of energy in a larger supercell of 160 atoms", "program": "Our DFT code, after the semilocal runs in VASP 6.6.1, with our own scripts for the search, the relaxations and the size correction", "known_error": "As it's run here, against 31 measured levels of 4d and 5d metals on a site (21 in Si or Ge), this method was 0.17 eV off on average, or 13% of the gap (32% at worst), and mostly too high, where guessing mid-gap is 25% off. Any that it didn't find in the gap (6) count as at its edge. That passed our mark. It gave no value for 2 more. As it's run here, 20 levels of single donors were 0.15 eV from measured ones on average, or 50% of their mean depth, and mostly too deep. The tests of the method as it's run here weren't blind: the calculation, and our rules for which values count, were refined after results on those cases had been seen, though nothing was fitted to them. With an earlier build of VASP, no larger supercell and the atoms held, a blind test missed our pass mark on 17 donors, whose depths were 0.19 eV from measured ones on average (79% of the mean depth)."}, "values": {"host_band_gap_eV": 7.28, "stable_charges": null, "transition_levels": [{"charges": "+1/-1", "above_valence_band_eV": null, "below_conduction_band_eV": null}]}}}, "formation_energy_from_the_elements_in_mid_gap": {"about": "The guest comes from its element at 0 K, and any atom that it replaces returns to its own, so no compound limits their chemical potentials. The Fermi level is in the middle of HSE06's gap, and each method has its own lowest charge there. The elements have r²SCAN's structures and magnetic orders in each method, but for weak moments and moves worth under 0.05 eV, and any change that r²SCAN found in a larger supercell is added in each. Unless it's noted otherwise, the r²SCAN and rev-vdW-DF2 values are VASP's, shifted by our DFT code's difference from it on single points in r²SCAN. The HSE06 value comes from the same code and supercells as its levels, with no dispersion forces. The rev-vdW-DF2 value comes from single points in VASP on r²SCAN's structures and spins, at each charge within 0.5 eV of the lowest in r²SCAN. HSE06's and rev-vdW-DF2's formation energies haven't been checked against measurements. HSE06's value rests on elemental Hf and Sc, and a hybrid is poorly suited to a metal with partly filled d bands. The shift of VASP's values is 0.30 eV upwards.", "r²SCAN": {"program": "VASP, shifted towards our DFT code", "charge": 1, "energy_eV": -0.58}, "HSE06": {"program": "our DFT code", "charge": 1, "energy_eV": -0.54, "by_charge_with_fermi_level_at_valence_band_top_eV": {"+1": -3.39}}, "rev-vdW-DF2": {"program": "VASP, shifted towards our DFT code", "charge": 1, "energy_eV": -0.27}, "agreement": {"on_the_sign": "they agree", "spread_eV": 0.31, "spread_as_percent_of_the_mean_size": 67}}, "explaining_quantities": {"about": "These are for the first supercell, and the charges that came out stable, except those whose energy is only an estimate. Each functional relaxes from the last one's structure, and stops once it's predicted to gain under 8 meV more (16 in r²SCAN, after its first step), so distances may be a few hundredths of an Å off its own minimum, or still the last one's. One k-point can split bonds that should be equal, by as much as 6% for a soft centre in a narrow gap, and so a splitting of that size doesn't show a real distortion. A guest's move off its site may be false too. Orbitals are Kohn–Sham ones at the supercell's one k-point, which misses the band edges, and count from that functional's own valence-band top with no correction for the cell's charge, so they aren't transition levels. The nearest atoms needn't all be bonded.", "host_band_edges_on_r²SCAN's_structure_with_the_mean_potentials_aligned": {"r²SCAN": {"valence_band_top_eV": 0.0, "conduction_band_bottom_eV": 4.45}, "HSE06": {"valence_band_top_eV": -0.68, "conduction_band_bottom_eV": 5.02}}, "host_static_permittivity_in_r²SCAN_principal_values": [15.6, 15.6, 15.6], "r²SCAN": {"moments_and_shares": "within VASP's atomic spheres", "nearest_atoms_of_the_replaced_atom_Å": {"O": [2.08, 2.08, 2.12, 2.12, 2.16, 2.16]}, "by_charge": {"+1": {"is_settled": false, "no_atom_moved_in_this_functional": true, "nearest_atoms_Å": {"O": [2.05, 2.05, 2.06, 2.07, 2.13, 2.13]}, "guest_off_its_site_Å": 0.01, "largest_move_of_a_host_atom_Å": 0.05, "the_cell's_moment_μB": 0, "highest_filled_orbital": {"eV": -0.09, "percent_on_the_guest": 0}, "lowest_empty_orbital": {"eV": 4.64, "percent_on_the_guest": 3}}, "-1": {"is_settled": false, "nearest_atoms_Å": {"O": [2.04, 2.05, 2.07, 2.13, 2.2, 2.29]}, "guest_off_its_site_Å": 0.25, "largest_move_of_a_host_atom_Å": 0.25, "the_cell's_moment_μB": 0, "highest_filled_orbital": {"eV": 3.75, "percent_on_the_guest": 23}, "lowest_empty_orbital": {"eV": 4.69, "percent_on_the_guest": 2}}}}, "HSE06": {"moments_and_shares": "Hirshfeld's and Voronoi's, in our DFT code", "nearest_atoms_of_the_replaced_atom_Å": {"O": [2.08, 2.08, 2.12, 2.12, 2.16, 2.16]}, "by_charge": {"+1": {"is_settled": false, "nearest_atoms_Å": {"O": [2.06, 2.06, 2.07, 2.07, 2.13, 2.13]}, "guest_off_its_site_Å": 0.01, "largest_move_of_a_host_atom_Å": 0.04, "the_cell's_moment_μB": 0, "highest_filled_orbital": {"eV": -0.1, "percent_on_the_guest": 0}, "lowest_empty_orbital": {"eV": 5.91, "percent_on_the_guest": 3}}, "-1": {"is_settled": false, "nearest_atoms_Å": {"O": [2.06, 2.06, 2.08, 2.14, 2.21, 2.33]}, "guest_off_its_site_Å": 0.25, "largest_move_of_a_host_atom_Å": 0.25, "the_cell's_moment_μB": 0, "highest_filled_orbital": {"eV": 4.25, "percent_on_the_guest": 20}, "lowest_empty_orbital": {"eV": 5.96, "percent_on_the_guest": 2}}}}, "DD-RSH-CAM": {"moments_and_shares": "Hirshfeld's and Voronoi's, in our DFT code", "nearest_atoms_of_the_replaced_atom_Å": {"O": [2.08, 2.08, 2.12, 2.12, 2.15, 2.15]}, "by_charge": {"+1": {"is_settled": false, "nearest_atoms_Å": {"O": [2.06, 2.06, 2.07, 2.07, 2.13, 2.13]}, "guest_off_its_site_Å": 0.01, "largest_move_of_a_host_atom_Å": 0.05, "the_cell's_moment_μB": 0, "highest_filled_orbital": {"eV": -0.1, "percent_on_the_guest": 0}, "lowest_empty_orbital": {"eV": 7.45, "percent_on_the_guest": 4}}, "-1": {"is_settled": false, "nearest_atoms_Å": {"O": [2.06, 2.06, 2.09, 2.14, 2.21, 2.36]}, "guest_off_its_site_Å": 0.26, "largest_move_of_a_host_atom_Å": 0.26, "the_cell's_moment_μB": 0, "highest_filled_orbital": {"eV": 4.78, "percent_on_the_guest": 22}, "lowest_empty_orbital": {"eV": 7.5, "percent_on_the_guest": 3}}}}}, "structure": {"host": {"relaxed_in": "r²SCAN", "relaxed_by": "our DFT code", "cell": {"a": 9.834}, "sites": [["Sc", "8a", 0, 0, 0], ["Sc", "24d", 0.2859, 0, 0.25], ["O", "48e", 0.0955, 0.1415, 0.6312]], "starting_structure": "a measured one from the Crystallography Open Database"}, "defect_in_r²SCAN": {"supercell_vectors_Å": [[0.0, 0.0, -9.834], [0.0, 9.834, 0.0], [9.834, 0.0, 0.0]], "the_16_nearest_atoms_from_the_guest_by_charge_Å": {"+1, not settled": [["O", -1.52, -0.91, -1.04], ["O", -1.52, 0.91, 1.05], ["O", 0.67, 1.26, -1.49], ["O", 0.67, -1.27, 1.49], ["O", 1.14, -1.38, -1.15], ["O", 1.14, 1.37, 1.16], ["Sc", 2.12, 0.0, -2.48], ["Sc", 2.12, 0.0, 2.49], ["Sc", 2.11, 2.48, -0.35], ["Sc", 2.11, -2.49, 0.36], ["Sc", -0.37, 2.12, 2.49], ["Sc", -0.37, -2.12, -2.48], ["O", 3.37, 0.94, -1.06], ["O", 3.37, -0.94, 1.07], ["Sc", -2.84, 0.01, -2.47], ["Sc", -0.38, 2.82, -2.46]], "-1, not settled": [["O", -1.39, -0.6, -1.38], ["O", -1.41, 1.2, 0.87], ["O", 0.96, -1.1, 1.47], ["O", 1.22, -1.22, -1.25], ["O", 1.22, 1.51, 1.02], ["O", 0.75, 1.43, -1.63], ["Sc", 2.24, -2.3, 0.24], ["Sc", 2.26, 0.2, 2.35], ["Sc", -0.27, -1.91, -2.64], ["Sc", -0.26, 2.31, 2.33], ["Sc", -0.4, -2.54, 2.14], ["Sc", -2.54, -2.14, -0.4], ["Sc", 2.18, 0.19, -2.59], ["Sc", -2.61, 0.07, 2.21], ["Sc", 2.17, 2.62, -0.49], ["O", 3.5, -0.75, 0.93]]}}}, "notes": {"on all the methods": ["Charges from +1 to −1 were calculated, in a supercell of 80 atoms whose images lie 9.8 Å apart. There, at one mean-value k-point, away from Γ, VASP relaxed 40 defect structures with PBEsol, and then, with r²SCAN, the best at each charge that the defect held. A relaxation stops, often at its first step in the second functional, once it is predicted to gain under 4 meV more in the first or 8 meV in the second (16 after its first step), and that gain is counted. One that runs out of steps may have up to 50 meV left. The size correction (after Kumagai and Oba) uses a static permittivity of 15.6. Of the structures in PBEsol, 16 began from random distortions on the reported site, at charges of +1 and −1, and seven of these came to no usable end. Where PBEsol left other forms near the best there, the lowest few were relaxed in r²SCAN too. That stage found no clearly lower state that is counted. Each of two sites of Sc had its own search through the charges. The numbers here are for the site Sc2, on which the defect costs least in PBEsol at a charge of +1.", "The levels on the other site are only for information, and are from r²SCAN's energies in the first supercell, counted from HSE06's valence-band top. On Sc1 it costs 0.11 eV more in mid-gap, and has (+1/−1) at 5.17 eV.", "Only the nearest neighbours are listed, so longer bonds may be left out.", "An element's sites are numbered in the order in which the structure lists them.", "Every value leaves out spin–orbit coupling, which in r²SCAN hardly changes the host's gap. It is strong in the 5d shell of Hf, so any level or spin that involves that shell is less sure.", "The host was relaxed with its symmetry kept. On a coarser k-mesh that both codes took, VASP's gap with the supercell's PAW files differs from our DFT code's in HSE06 by −0.010 eV (−0.2%), and in DD-RSH-CAM by +0.015 eV (+0.2%).", "DD-RSH-CAM's share of exact exchange comes from the electronic permittivity in r²SCAN, and wasn't made self-consistent. Fitted to the screening in the random-phase approximation on r²SCAN's bands, its inverse range is 1.45 Å⁻¹.", "The search can still miss a lower structure. In 91 settled defects of a random sample, twelve further random starting structures at each charge that they held lowered the least energy at some Fermi level by over 0.1 eV in 11, in r²SCAN's first supercell. The median of those falls was 0.4 eV (17% of the gap), and the largest 1.9 eV. Counting unstable charges too, 27 of 424 states fell by over 0.1 eV. This record's values include no such further random structures.", "To scale any error here, 0.1 eV is 1.8% of this crystal's gap in HSE06. The tests and other runs of ours that the methods' notes cite mostly used earlier builds of the programs."], "on r²SCAN": ["Aligned by the mean electrostatic potential, HSE06's valence-band top lies 0.68 eV below r²SCAN's, and its conduction-band bottom 0.57 eV above r²SCAN's, whose gap is 4.45 eV with the supercell's settings. Unless it is said below, a deep level stays put while those edges move, so its depth changes by that edge's shift.", "With r²SCAN, VASP also relaxed the states that are stable or nearly so in a larger supercell, of 160 atoms whose images lie 13.9 Å apart, and corrected them likewise. That changed their energies by +0.02 eV at +1 and −0.02 eV at −1. The results include those changes, while the structures are the first cell's. Any other charge takes the change of the nearest one that was repeated. Counting from the valence-band top, the first cell alone gave (+1/−1) unsettled at 5.19 eV.", "The level (+1/0) isn't settled: at a charge of 0, the search for a trapped electron found, as its lowest, one that has at most a quarter of its orbital on any one atom, and whose depth this method can't give. Such a carrier can still be a small polaron that one atom shares with its neighbours. By r²SCAN or r²SCAN+rVV10, with the self-interaction taken out, most that we examined had over two thirds of their orbital on seven atoms.", "At a charge of +1, it has 6 O at 2.05 to 2.13 Å, where Sc had 6 O at 2.08 to 2.16 Å. At a charge of −1, it has 6 O at 2.04 to 2.29 Å, where Sc had 6 O at 2.08 to 2.16 Å.", "Where Hf has a partly filled d or f shell, its levels are less sure, since r²SCAN misplaces such a shell.", "These further numbers aren't settled. At a charge of 0 the search for a trapped electron found one that is bound by 0.38 eV, but only 21% of it lies on its leading atom. The distortion that traps the electron costs 1.14 eV, so that its light would peak at 4.18 eV.", "At a charge of −1, but for the move of the conduction-band bottom to HSE06's, electrons are bound hardly more deeply than in the perfect crystal, if at all, and may lie on the host. So that charge isn't counted. Whether a charge more negative than 0 is stable isn't known, since that turns on an energy that this method can't give.", "These numbers aren't settled, and are only for information. The charges that came out stable are +1 and −1. With the Fermi level at the valence-band top, the formation energy came out at 1.12 eV or less at a charge of 0 and 5.84 eV at −1. A bound isn't a run's energy, but that of the next charge with a weakly bound carrier added. Counted from the valence-band top, the runs put the level (+1/−1) at 5.17 eV.", "O₂ is taken as no richer than at 1000 K and 1 bar, and all else is at 0 K. With the Fermi level less than 4.51 eV above the valence-band top its energy is below zero, so it would form until it had pushed the Fermi level back.", "HSE06 often makes so wide a gap too narrow, by a few tenths of an eV or, in the widest, by over 2 eV, so levels may lie further from one edge or both than is given, and one just inside the true gap may be missed. The edges' error also passes into the formation energies of charged states, and of those with a shallow or localised carrier.", "The chemical potentials rest on energies at 0 K in r²SCAN, by our DFT code, of the elements, the host and any competing phases, each relaxed within its symmetry and searched for lower magnetic states in small cells. Those phases were picked from lists of known and predicted crystals by earlier calculations and learned potentials' estimates, so one may have been missed. Unmeasured cells that seem to be only the host with a little of the guest weren't counted.", "The potentials depend on a compound of which our lists have no measured structure. If it isn't really so stable, the defect would usually cost less."], "on HSE06": ["Our DFT code then relaxed the perfect cell and two of the defect's structures in HSE06, on the same lattice. The perfect cell's atoms moved by up to 0.01 Å, which gained 0.01 eV, and the defect's structures were given the same moves beforehand. The valence-band top and the gap of 5.71 eV are HSE06's by our DFT code for the crystal's own cell, whose atoms were relaxed likewise, but on a k-mesh and with its symmetry kept. That widened the gap by 0.02 eV.", "The study in r²SCAN has these doubts. At a charge of −1, but for the move of the conduction-band bottom to HSE06's, electrons are bound hardly more deeply than in the perfect crystal, if at all, and may lie on the host. So that charge isn't counted. Whether a charge more negative than 0 is stable isn't known, since that turns on an energy that this method can't give. The hybrid started only from its structures, so a level beside a charge of −1 isn't settled here either.", "At each structure's end our DFT code searched for a lower electronic state, with the net spin free. The atoms were held in that search, so it can miss a state that is lower only once they have moved. For the states that count it found none more than 0.03 eV lower.", "With r²SCAN, VASP also relaxed the states that are stable or nearly so in a larger supercell, of 160 atoms whose images lie 13.9 Å apart, and corrected them likewise. That changed their energies by +0.02 eV at +1 and −0.02 eV at −1. HSE06 wasn't run in that cell, and its energies at those charges are given the same changes. Any other charge takes the change of the nearest one that was repeated.", "As the Fermi level rises through the gap, the defect's charge seems to go from +1 to −1. (+1/−1) isn't settled: at a charge of 0, the search for a trapped electron found, as its lowest, one that has at most a quarter of its orbital on any one atom, and whose depth this method can't give. Such a carrier can still be a small polaron that one atom shares with its neighbours. By r²SCAN or r²SCAN+rVV10, with the self-interaction taken out, most that we examined had over two thirds of their orbital on seven atoms. Whatever that state's energy, the charges +1 and −1 cross 5.29 eV above the valence-band top and 0.42 eV below the conduction-band bottom, so the donor level is at least that deep. The charge of −1 may not be stable at all, since the state at a charge of 0 may lie lower.", "Counting from the valence-band top, the study from r²SCAN's energies, in HSE06's gap of 5.69 eV on r²SCAN's structure, has (+1/−1) unsettled at 5.17 eV. Not all of that study's levels are settled.", "At a charge of +1, it has 6 O at 2.06 to 2.13 Å, where Sc had 6 O at 2.08 to 2.15 Å. At a charge of −1, it has 6 O at 2.06 to 2.33 Å, where Sc had 6 O at 2.08 to 2.15 Å, and lies 0.3 Å off the site.", "The defect's own relaxation in HSE06 gained 0.01 eV at +1 and 0.03 eV at −1.", "Where Hf has a partly filled d or f shell, its levels are less sure, since its starting structures and spins come from semilocal functionals, and a hybrid too can misplace such a shell.", "HSE06 often makes so wide a gap too narrow, by a few tenths of an eV or, in the widest, by over 2 eV, so levels may lie further from one edge or both than is given, and one just inside the true gap may be missed."], "on DD-RSH-CAM": ["Our DFT code then relaxed the perfect cell and two of the defect's structures in DD-RSH-CAM, on the same lattice. The perfect cell's atoms moved by up to 0.01 Å, which gained 0.05 eV, and the defect's structures were given the same moves beforehand. The valence-band top and the gap of 7.28 eV are DD-RSH-CAM's by our DFT code for the crystal's own cell, whose atoms were relaxed likewise, but on a k-mesh and with its symmetry kept. That widened the gap by 0.05 eV. DD-RSH-CAM's share of exact exchange falls from 100% at short range to 24% at long range, which is the inverse of the crystal's electronic permittivity, and is half way between at 0.3 Å.", "The study in r²SCAN has these doubts. At a charge of −1, but for the move of the conduction-band bottom to HSE06's, electrons are bound hardly more deeply than in the perfect crystal, if at all, and may lie on the host. So that charge isn't counted. Whether a charge more negative than 0 is stable isn't known, since that turns on an energy that this method can't give. The hybrid started only from its structures, so a level beside a charge of −1 isn't settled here either.", "At each structure's end our DFT code searched for a lower electronic state, with the net spin free. The atoms were held in that search, so it can miss a state that is lower only once they have moved. For the states that count it found none more than 0.03 eV lower.", "With r²SCAN, VASP also relaxed the states that are stable or nearly so in a larger supercell, of 160 atoms whose images lie 13.9 Å apart, and corrected them likewise. That changed their energies by +0.02 eV at +1 and −0.02 eV at −1. DD-RSH-CAM wasn't run in that cell, and its energies at those charges are given the same changes. Any other charge takes the change of the nearest one that was repeated.", "As the Fermi level rises through the gap, the defect's charge seems to go from +1 to −1. (+1/−1) isn't settled: at a charge of 0, the search for a trapped electron found, as its lowest, one that has at most a quarter of its orbital on any one atom, and whose depth this method can't give. Such a carrier can still be a small polaron that one atom shares with its neighbours. By r²SCAN or r²SCAN+rVV10, with the self-interaction taken out, most that we examined had over two thirds of their orbital on seven atoms. Whatever that state's energy, the charges +1 and −1 cross 6.23 eV above the valence-band top and 1.04 eV below the conduction-band bottom, so the donor level is at least that deep. The charge of −1 may not be stable at all, since the state at a charge of 0 may lie lower.", "Counting from the valence-band top, the study from r²SCAN's energies, in HSE06's gap of 5.7 eV, has (+1/−1) unsettled at 5.17 eV. Not all of that study's levels are settled.", "At a charge of +1, it has 6 O at 2.06 to 2.13 Å, where Sc had 6 O at 2.08 to 2.15 Å. At a charge of −1, it has 6 O at 2.06 to 2.36 Å, where Sc had 6 O at 2.08 to 2.15 Å, and lies 0.3 Å off the site.", "The defect's own relaxation in DD-RSH-CAM gained 0.01 eV at +1 and 0.05 eV at −1.", "Where Hf has a partly filled d or f shell, its levels are less sure, since its starting structures and spins come from semilocal functionals, and a hybrid too can misplace such a shell.", "In our tests on oxides of Zn, Cd or main-group metals, DD-RSH-CAM's gap was usually wider than the measured one, in nine of them by 0.7 eV on average. So this gap may be too wide, and levels may lie nearer one edge or both than is given."]}, "run_times": ["HSE06 single point, with a search for lower states, in our DFT code (80 atoms): 18 s on one H200.", "HSE06 relaxation, with a search for lower states, in our DFT code (80 atoms): 15 s on one H200.", "HSE06 band edges of the host in our DFT code (40 atoms): 44 s on 16 vCPUs (AMD EPYC).", "HSE06 relaxation of the host's own cell in our DFT code (40 atoms): 368 s on 8 vCPUs (Intel Xeon).", "HSE06 band edges of the host in our DFT code (40 atoms): 79 s on 8 vCPUs (AMD EPYC).", "HSE06 relaxation, with a search for lower states, in our DFT code, 2 runs (80 atoms): 558 to 1,176 s each on 8 vCPUs (AMD EPYC, Intel Xeon).", "DD-RSH-CAM single point, with a search for lower states, in our DFT code (80 atoms): 509 s on 8 vCPUs (AMD EPYC).", "DD-RSH-CAM relaxation, with a search for lower states, in our DFT code, 3 runs (80 atoms): 453 to 1,814 s each on 8 vCPUs (AMD EPYC, Intel Xeon).", "DD-RSH-CAM band edges of the host in our DFT code, 2 runs (40 atoms): 67 to 193 s each on 16 vCPUs (AMD EPYC, Intel Xeon).", "DD-RSH-CAM relaxation of the host's own cell in our DFT code (40 atoms): 847 s on 8 vCPUs (Intel Xeon).", "HSE06 single point of a reference in our DFT code, 2 runs (2 atoms): 34 to 61 s each on 8 vCPUs (AMD EPYC).", "r²SCAN single point, with a search for lower states, in our DFT code, 3 runs (80 atoms): 55 to 218 s each on 8 vCPUs (AMD EPYC, Intel Xeon).", "r²SCAN single point of a reference in our DFT code, 2 runs (2 atoms): 7 to 11 s each on 8 vCPUs (AMD EPYC)."]}